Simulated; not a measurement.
{"kind": "a ferroelectric domain wall in a random alloy", "material": "Al₀.₅₀₀Sc₀.₂₅₀Ga₀.₂₅₀N", "phase": "wurtzite (P6₃mc), whose non-polar parent has flat hexagonal layers. That phase is assumed, and needn't be the stable one, nor switch in practice", "condition": "on its own relaxed lattice", "wall": "180° wall on (11-20), the armchair inversion boundary", "method": "Plane-wave PAW DFT at 0 K, with no applied field and no zero-point energy, in the DFT code, whose builds are named with the runs below. The main method is r²SCAN+rVV10, on whose forces the structures were relaxed. The periodic cell has 240 sites and two walls, and is 24 Å long. It holds one random arrangement (number 1), with the guests spread evenly over the planes, and its lattice is the single domain's, relaxed in the host's shape. The wall's energy is the mean of four walls, from two cells in which the domains have changed places, so that the alloy's local preference for either domain cancels. One wall was then put at four places, 1.6 Å apart, which climbing elastic bands join, with the wall held flat, so that all the rows of atoms in one plane reverse together. A wall that moves row by row meets lower barriers. The learned potential PET-MAD proposed starts and steps. It relaxed 6 shaken copies of each single domain, 11 of each place of the wall and several starting paths for each band, and DFT tried the lowest. A copy of a single domain in which a row had reversed wasn't counted, though in a rich alloy one can be lower. The values in r²SCAN, PBEsol, LDA and HSE06 are single points on the main method's structures, stretched as each one's lattice of the pure host is, which tend to agree better than separate relaxations would. In a rich alloy the pure host's stretch leaves the other methods under stress. The DFT code's energies are on a shifted 2×2×1 k-mesh, at a cutoff of 540 eV (510 in HSE06). Its search for lower electronic states was on for each of those points, which were closed shells, without spin.", "numerical_checks": "One arrangement in a small cell is only a sample. Along one series of AlScN the wall's energy strayed from a smooth trend by up to about 20%. Barriers hold only for the cell that is named, since in AlN eight lone defects' effects on one changed by 100% of their mean size, on average, in a cell of twice the area.", "series": ["The 180° wall on (11-20), the armchair inversion boundary, in AlN alloyed with Sc and Ga in the ratio 1:1, in arrangement 1, changing the share of its Al that is replaced", "The 180° wall on (11-20), the armchair inversion boundary, in AlN with about 50% of its Al replaced, in arrangement 1, changing the guests"], "lab_check": "No measured barrier or binding energy was found, nor any directly measured wall energy, so those are unchecked. The main method met five of six marks on walls' structure and gap, which were set beforehand. At GaN's (10-10) wall one domain's Ga layers lie 7.5 pm along c from the other's N layers, against a measured 8 ± 1 (7% less), and the wall expands by 4.7 pm, against 0 ± 4, which is the miss (1.7% of the planes' spacing; Labat et al., doi:10.1021/acsnano.5b03857). That plane is lower than (11-20), as is seen. The gap there is unchanged within 0.4%, where luminescence suggests a fall of 0.55% (arXiv:1607.04036). That met its mark only barely, so small changes of a gap shouldn't be trusted. In GaN with 31% Sc, the steps between facing columns are 2% larger for the metals, and 15% smaller for N, than those imaged in a film that its authors modelled at that share (arXiv:2312.08645).", "wall_energy_mJ_per_m2": {"r²SCAN+rVV10": 234, "r²SCAN": 222, "PBEsol": 218, "LDA": 231, "HSE06": 219}, "mean_barrier_of_the_three_steps_in_both_directions_mJ_per_m2": {"r²SCAN+rVV10": 212, "r²SCAN": 213, "PBEsol": 193, "LDA": 202, "HSE06": 210}, "agreement": "The methods agree on the sign of the wall's energy, and span 7% of the largest value. The methods agree on the sign of the mean barrier to one step of the wall, and span 9% of the largest value.", "frame": "The wall lies in the xy plane, with the domain A above it and B below, and a step moves it upwards, so that B grows. From the non-polar parent, A's cations are shifted against its anions towards +x, and B's towards −x, and at a 90° wall both towards +z as well. A row is a line of atoms along x.", "steps": [{"band": 1, "cations_in_the_rows_that_reverse": {"Al": 4, "Sc": 2, "Ga": 2}, "barrier_upwards_and_downwards_eV": {"r²SCAN+rVV10": [1.637, 1.609], "r²SCAN": [1.649, 1.62], "PBEsol": [1.497, 1.479], "LDA": [1.538, 1.53], "HSE06": [1.639, 1.605]}}, {"band": 2, "cations_in_the_rows_that_reverse": {"Sc": 2, "Al": 4, "Ga": 2}, "barrier_upwards_and_downwards_eV": {"r²SCAN+rVV10": [1.592, 1.562], "r²SCAN": [1.594, 1.568], "PBEsol": [1.461, 1.421], "LDA": [1.519, 1.47], "HSE06": [1.562, 1.535]}}, {"band": 3, "cations_in_the_rows_that_reverse": {"Al": 4, "Sc": 2, "Ga": 2}, "barrier_upwards_and_downwards_eV": {"r²SCAN+rVV10": [1.339, 1.331], "r²SCAN": [1.347, 1.337], "PBEsol": [1.197, 1.215], "LDA": [1.236, 1.249], "HSE06": [1.314, 1.305]}}], "in_r²SCAN+rVV10": {"lattice_Å": {"a": 3.23, "c": 5.094}, "shift_between_the_domains_as_a_share_of_the_pure_host's": 0.99, "wall's_area_in_the_cell_Å2": 114.0, "pure_host's_wall_energy_mJ_per_m2": 299, "bonds_and_charges": {"about": "An ion's neighbours are the counter-ions within 1.27 times the mean of its three shortest bonds.", "in_a_single_domain": {"Al": {"ions_by_number_of_neighbours": {"4": 60}, "shortest_mean_longest_bond_Å": [1.846, 1.906, 1.99], "least_and_most_Bader_charge": [2.49, 2.5]}, "N": {"least_and_most_Bader_charge": [-2.49, -1.71]}, "Sc": {"ions_by_number_of_neighbours": {"4": 30}, "shortest_mean_longest_bond_Å": [2.006, 2.065, 2.144], "least_and_most_Bader_charge": [1.86, 1.9]}, "Ga": {"ions_by_number_of_neighbours": {"4": 30}, "shortest_mean_longest_bond_Å": [1.899, 1.96, 2.024], "least_and_most_Bader_charge": [1.62, 1.66]}}, "within_2.9_Å_of_the_walls": {"Al": {"ions_by_number_of_neighbours": {"4": 32}, "shortest_mean_longest_bond_Å": [1.844, 1.901, 2.004], "least_and_most_Bader_charge": [2.49, 2.5]}, "N": {"least_and_most_Bader_charge": [-2.5, -1.75]}, "Sc": {"ions_by_number_of_neighbours": {"4": 16}, "shortest_mean_longest_bond_Å": [2.002, 2.068, 2.139], "least_and_most_Bader_charge": [1.87, 1.9]}, "Ga": {"ions_by_number_of_neighbours": {"4": 16}, "shortest_mean_longest_bond_Å": [1.885, 1.952, 2.074], "least_and_most_Bader_charge": [1.62, 1.67]}}}}, "gap_on_the_k-mesh,_which_misses_Γ,_in_a_single_domain_and_with_the_walls_eV": {"r²SCAN+rVV10": [4.17, 4.09], "HSE06": [5.05, 4.95]}, "structure_in_r²SCAN+rVV10": {"about": "The atoms within 2.9 Å of the plane where the domains were joined, in Å.", "cell": [[10.188, 0.0, 0.0], [0.0, 11.19, 0.0], [-0.061, 2.814, 24.302]], "atoms": ["Sc -0.224 4.543 -2.476", "Al 2.267 6.410 -2.430", "N 0.390 6.476 -2.608", "N 2.723 4.556 -2.370", "Ga -0.297 10.234 -2.516", "Al 2.260 0.892 -2.377", "N 0.335 0.932 -2.439", "N 2.923 10.317 -2.345", "Sc 4.851 4.590 -2.412", "Al 7.369 6.466 -2.373", "N 5.497 6.532 -2.228", "N 7.843 4.631 -2.439", "Ga 4.863 10.209 -2.431", "Al 7.406 0.859 -2.539", "N 5.540 0.815 -2.620", "N 7.929 10.199 -2.480", "Al -0.313 1.829 -0.865", "Al 2.262 3.579 -0.796", "N 0.355 3.545 -0.788", "N 2.842 1.794 -0.808", "Sc -0.090 7.382 -0.846", "Ga 2.323 9.273 -0.858", "N 0.355 9.333 -0.993", "N 2.784 7.337 -0.809", "Sc 4.955 1.741 -0.884", "Al 7.358 3.688 -0.868", "N 5.459 3.681 -0.721", "N 7.918 1.885 -1.022", "Al 4.775 7.429 -0.780", "Ga 7.383 9.155 -0.889", "N 5.374 9.209 -0.808", "N 7.985 7.327 -0.822", "Sc 0.289 10.245 0.788", "Al 2.985 0.832 0.836", "N -0.228 1.018 0.835", "N 2.397 10.266 0.812", "Ga 0.412 4.547 0.861", "Al 2.947 6.357 0.869", "N -0.205 6.342 0.948", "N 2.420 4.552 0.842", "Al 5.542 10.088 0.880", "Sc 7.871 0.906 0.839", "N 4.960 0.667 0.867", "N 7.493 10.079 0.831", "Ga 5.525 4.706 0.907", "Al 8.090 6.403 0.855", "N 4.859 6.527 0.884", "N 7.515 4.618 0.798", "Al 0.408 7.275 2.432", "Sc 2.940 9.193 2.459", "N -0.168 9.053 2.403", "N 2.296 7.202 2.415", "Al 0.435 1.807 2.407", "Al 2.978 3.671 2.426", "N -0.187 3.552 2.360", "N 2.439 1.784 2.437", "Al 5.534 7.376 2.434", "Ga 8.053 9.156 2.444", "N 5.040 9.207 2.482", "N 7.416 7.328 2.379", "Sc 5.366 1.812 2.527", "Ga 8.058 3.670 2.415", "N 4.846 3.811 2.472", "N 7.416 1.838 2.621"]}, "run_times": ["r²SCAN+rVV10 relaxation of the unit cell, with starts or steps proposed by the learned potential PET-MAD, and its Berry phases (4 atoms): 26 s on 8 vCPUs (AMD EPYC).", "r²SCAN+rVV10 relaxations and elastic bands of a clean wall in the DFT code, with starts or steps proposed by the learned potential PET-MAD (60 atoms): 322 s on 8 vCPUs (AMD EPYC).", "r²SCAN+rVV10 single points, with a search for lower electronic states (60 atoms): 61 s on 8 vCPUs (AMD EPYC).", "r²SCAN+rVV10 relaxations of the alloy's two single domains, in the DFT code, with starts or steps proposed by the learned potential PET-MAD (240 atoms): 686 s on 16 vCPUs (Intel Xeon Platinum 8488C).", "r²SCAN+rVV10 relaxations of the alloy with the wall at one place, in the DFT code, with starts or steps proposed by the learned potential PET-MAD, 5 runs (240 atoms): 343 to 851 s each on 16 vCPUs (AMD EPYC, Intel Xeon).", "r²SCAN+rVV10 elastic bands of one step of the wall, in the DFT code, with starts or steps proposed by the learned potential PET-MAD, 3 runs (240 atoms): 2,980 to 6,881 s each on 16 vCPUs (Intel Xeon).", "r²SCAN+rVV10 single points, with a search for lower electronic states (240 atoms): 1,744 s on 16 vCPUs (AMD EPYC).", "r²SCAN relaxation of the unit cell, with starts or steps proposed by the learned potential PET-MAD, and its Berry phases (4 atoms): 22 s on 8 vCPUs (AMD EPYC).", "r²SCAN single points, with a search for lower electronic states (240 atoms): 4,240 s on 16 vCPUs (Intel Xeon).", "PBEsol relaxation of the unit cell, with starts or steps proposed by the learned potential PET-MAD, and its Berry phases (4 atoms): 20 s on 8 vCPUs (AMD EPYC).", "PBEsol single points, with a search for lower electronic states (240 atoms): 498 s on 16 vCPUs (AMD EPYC).", "LDA relaxation of the unit cell, with starts or steps proposed by the learned potential PET-MAD, and its Berry phases (4 atoms): 17 s on 8 vCPUs (AMD EPYC).", "LDA single points, with a search for lower electronic states (240 atoms): 395 s on 16 vCPUs (AMD EPYC 9R45).", "HSE06 relaxation of the unit cell, with starts or steps proposed by the learned potential PET-MAD (4 atoms): 19 s on 8 vCPUs (AMD EPYC).", "HSE06 single points, with a search for lower electronic states (240 atoms): 17,312 s on 16 vCPUs (Intel Xeon)."]}